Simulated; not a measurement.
{"formula": "La3Rh2Ir", "space_group": "C2/m", "property": "electric field gradients and quadrupole couplings", "method": {"name": "r²SCAN", "program": "dft", "known_error": "These runs use's own PAW data, which differ from the ground state's."}, "notes": ["The gradients are for atoms at rest. Vzz is the tensor's principal value of largest size. A coupling is the size of eQVzz/h, for the isotope's tabulated quadrupole moment Q (Stone, IAEA, INDC(NDS)-0833, 2021). A site's number counts its element's sites in the structure's order.", "Spin–orbit coupling is left out, which can move the gradients at and beside Ir. In our tests it moved some heavy elements' by next to nothing, and Bi's in Bi₂Se₃ by over half."], "structure": {"cell": {"a": 14.005, "b": 4.425, "c": 9.656, "beta": 94.22}, "sites": [["La", "4i", 0.0273, 0, 0.3064], ["La", "4i", 0.3058, 0, 0.361], ["La", "4i", 0.362, 0, 0.9715], ["Rh", "4i", 0.1672, 0, 0.8333], ["Rh", "4i", 0.3324, 0, 0.6656], ["Ir", "2a", 0, 0, 0], ["Ir", "2d", 0, 0.5, 0.5]], "relaxed_in": "r²SCAN", "starting_structure": "a guess, made by putting other elements into another crystal's structure, and relaxing or resizing it with learned potentials"}, "values": {"sites": {"La1": {"Vzz_1e21_V_per_m2": 8.35, "asymmetry": 0.01, "isotope": "139La", "quadrupole_coupling_size_MHz": 41.6, "highest_NQR_line_MHz": 8.91}, "La2": {"Vzz_1e21_V_per_m2": 7.88, "asymmetry": 0.23, "isotope": "139La", "quadrupole_coupling_size_MHz": 39.3, "highest_NQR_line_MHz": 8.37}, "La3": {"Vzz_1e21_V_per_m2": 8.03, "asymmetry": 0.17, "isotope": "139La", "quadrupole_coupling_size_MHz": 40.0, "highest_NQR_line_MHz": 8.55}, "Rh1": {"Vzz_1e21_V_per_m2": -16.5, "asymmetry": 0.01}, "Rh2": {"Vzz_1e21_V_per_m2": -16.5, "asymmetry": 0.01}, "Ir1": {"Vzz_1e21_V_per_m2": -39.7, "asymmetry": 0.04, "Vzz_axis": "towards a neighbouring Rh", "isotope": "191Ir", "quadrupole_coupling_size_MHz": 784, "highest_NQR_line_MHz": 392}, "Ir2": {"Vzz_1e21_V_per_m2": -39.5, "asymmetry": 0.01, "Vzz_axis": "towards a neighbouring Rh", "isotope": "191Ir", "quadrupole_coupling_size_MHz": 779, "highest_NQR_line_MHz": 389}}}, "ground_state": {"method": "r²SCAN", "program": "dft", "energy_above_hull_meV_per_atom": 0, "magnetic_order": "none"}, "notes_on_the_results": {"notes": ["By Löwdin's projections in the DFT code, Ir1's d orbitals hold 8.16 electrons, and dxy + dx²−y² − (dxz + dyz)/2 − dz² is +0.07, with z along the axis of Vzz; Ir2's d orbitals hold 8.16 electrons, and dxy + dx²−y² − (dxz + dyz)/2 − dz² is +0.08, with z along the axis of Vzz. These counts move charge from anions to cations, so they compare only between sites with like neighbours, and to about 0.03 electron. A positive imbalance makes Vzz more positive, but uneven p orbitals, which aren't counted, often outweigh it.", "The gradient at Ir1 and Ir2 is less sure than the known error says.", "At La1, La2, La3, Rh1 and Rh2, a coarser mesh of k-points may change the gradient by up to a quarter, or by 0.04 × 10²¹ V/m² where it is small."]}, "run_times": {"this_property": ["r²SCAN single point with electric field gradients (12 atoms, 750 k-points): 83 s on 16 vCPUs (Intel Xeon).", "r²SCAN single point with electric field gradients on a coarser k-mesh as a check (12 atoms, 324 k-points): 75 s on 4 vCPUs (Intel Xeon).", "r²SCAN single point (12 atoms, 324 k-points): 21 s on 16 vCPUs (AMD EPYC).", "Together these used 33 vCPU-minutes."]}}